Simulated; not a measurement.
{"step": "CuCl* + Al* → AlCl* + Cu*", "face": "η₂-CuAl(001)", "about": "Part of a network of reactions for the thermal atomic layer deposition of CuAl on itself. The slab was cut from the crystal at rev-vdW-DF2's lattice (a = 12.064, b = 4.085, c = 6.914 Å), and is 11.3 Å thick, with its lowest 70% of atoms held and Al and Cu outermost. That cell is monoclinic, with β = 124.9°. In rev-vdW-DF2 it had the lowest surface energy of 43 endings of 6 low-index faces that aren't polar, each in its smallest cell, at chemical potentials midway between those of the film's equilibria with its two neighbouring solids. In rev-vdW-DF2's tests of this slab with Cl, CO and an adatom, a finer k-mesh than the energies' moved an energy of adsorption by up to 0.02 eV (1.6%), a wider cell (where the site was the same) by 0.01 eV (1.1%), and more held layers by 0.05 eV (3.6%), where the percentages are of those energies' mean size. The film is taken to be this form of the crystal, though it may grow in another, or be amorphous.", "method": "Plane-wave PAW DFT in our DFT code. rev-vdW-DF2 made the structures and vibrations, from starts that learned potentials proposed, and r²SCAN+rVV10, optB88-vdW and RPBE are single points on those structures. optB88-vdW is close kin to rev-vdW-DF2, so their agreement shows little, and RPBE has no dispersion, so it binds large fragments too weakly. A star marks what is adsorbed. Each fragment is alone in its cell on a clean face, where a film that grows is crowded and rough. Energies are electronic, with no zero-point energy unless they say so. The slab is Al60Cu55, with its lowest 80 atoms held, in a cell of 1.23 nm² by 27.5 Å, with a dipole correction. Its k-mesh is 2×2 shifted for structures and 3×3 shifted for energies, which are extrapolated from a Gaussian smearing of 0.2 eV. Each energy had a search for lower electronic states. rev-vdW-DF2's also tested for a magnet, and the other methods have spin only where it found one. Wavenumbers are with the slab held still, so by the reduced mass the stretch of a bond to one of its atoms is too low, by up to about half where that atom is much the lighter. Reactants and products are each at their lowest found, and apart, from runs that aren't among those timed here. For a metal complex that any cycle doses, a whole silane, H2, O2, O3 and N2O, that is only among the forms in which it lands from the gas. Atoms count as bonded within 1.22 times the sum of their covalent radii plus 0.1 Å, and hollows of different stacking aren't told apart.", "search": "The learned potential PET-MAD began 18 scans and 40 guesses with the bonds half made, and refined the lowest. Another learned potential climbed from 32 copies of the lowest tops. DFT tried 3 of the lowest paths, and a lower one may exist. Moves between sites and conformers are taken to be faster than the step. One calculator jumped between all these structures, which is the likely cause of any warning on its trajectory's energy.", "known_errors": ["Against 15 barriers of small molecules on Ru, Rh, Ir and NiAl, derived from measurements (three are those of functionals that match molecular beams, one of them RPBE), the mean absolute error was 0.41 eV (46% of the mean size) in rev-vdW-DF2, 0.50 (55%) in r²SCAN+rVV10, 0.35 (39%) in optB88-vdW and 0.16 (18%) in RPBE. On average rev-vdW-DF2 put the 7 from the gas 0.56 eV (77%) too low, the 5 splittings on the surface 0.29 eV (31%) too low and the 3 recombinations 0.28 eV (22%) too high. In rev-vdW-DF2, 29 differences between them of over 0.2 eV (0.87 on average) were 58% off, and 86% had the right sign. So rev-vdW-DF2 missed our pass mark (0.2 eV and 25%, with differences under 50% off and 85% right in sign). RPBE met it. Trends between faces are barely tested. No measured case had a halogen, a precursor or a large ligand, or was on Mo or a silicide.", "In all 26 whole reactions that were checked against tabulated enthalpies (of metal halides, carbonyls and RuO₄), all four methods put the way from the gaseous precursor to the film too far uphill, by a mean 1.6 to 1.9 eV a molecule (47% to 57% of the mean size). Their spread doesn't show this error, and how it's shared among the steps is unknown.", "A random 162 steps were searched again on PET-MAD alone, about three times as hard and from another seed. In rev-vdW-DF2 its top was over 0.1 eV lower (about 14% of a typical barrier) in 24, and that much higher in 11. Only 10 of the lower ones were converged saddles that lead to the products, and those were at most 0.5 eV lower.", "As a test of the program alone, VASP made r²SCAN+rVV10 single points on the same structures for 1099 steps of smaller fragments without spin. Its barriers differed from our DFT code's by a mean 0.004 eV (0.6% of their mean size), and by at most 0.03."], "outcome": "The top is a saddle that was converged on DFT's forces, with a negative curvature along its mode. DFT relaxations from its two sides gave the structures before and after it. Those could stop at 0.05 eV/Å, so either may be a shelf and no true minimum. It's the highest point of a path of several stages, not all of which DFT followed.", "reaction_energy_eV": {"rev-vdW-DF2": 0.32, "r²SCAN+rVV10": 0.48, "optB88-vdW": 0.3, "RPBE": 0.37, "range": "0.18 eV, 49% of their mean size (0.18 eV without RPBE)", "signs": "agree"}, "in_rev-vdW-DF2": {"apart": {"CuCl*": "Cu to 3 Al and 2 Cu; Cl to 1 Al", "Al*": "Al to 3 Al and 2 Cu", "AlCl*": "Al to 3 Al and 2 Cu; Cl to 1 Al", "Cu*": "Cu to 3 Al and 2 Cu"}, "along_the_path": {"before": {"eV_against_the_top_on_the_structures_mesh": -0.67, "parting_Cu1–Cl2_Å": 2.25, "forming_Cl2–Al3_Å": 4.58, "bonded": "Cu to 3 Al and 2 Cu; Cl to 1 Al; Al to 3 Al and 2 Cu"}, "top": {"eV_against_the_top_on_the_structures_mesh": 0.0, "parting_Cu1–Cl2_Å": 2.18, "forming_Cl2–Al3_Å": 3.09, "bonded": "Cu to 3 Al and 2 Cu; Al to 3 Al and 2 Cu"}, "after": {"eV_against_the_top_on_the_structures_mesh": -0.17, "parting_Cu1–Cl2_Å": 2.37, "forming_Cl2–Al3_Å": 2.34, "bonded": "Cu to 3 Al and 2 Cu; Al to 3 Al and 2 Cu"}}, "at_the_top": {"bonds_to_the_slab_Å": {"Cu1–Cu(s)": [2.49, 2.58], "Cu1–Al(s)": [2.51, 2.53, 2.66], "Al3–Al(s)": [2.6, 2.68, 2.69], "Al3–Cu(s)": [2.69, 2.84]}, "own_bonds_Å": {"Cu1–Cl2": 2.18}, "bader_charge_e": -0.53, "bader_charges_e": {"Cu1": -0.25, "Cl2": -0.59, "Al3": 0.31}, "work_function_eV": {"clean": 4.09, "with_it": 4.75}, "d_band_centre_of_the_bonded_atoms_when_clean_eV": -3.59, "largest_move_of_a_slab_atom_Å": 0.41, "wavenumbers_cm-1": "59i 54 86 98 133 149 188 215 317", "structure_Å": "Cu1 0.00 0.00 1.24; Cl2 1.37 -0.15 2.92; Al3 3.46 -1.93 1.51; Cu(s) -0.04 0.02 -1.25; Al(s) 1.17 2.02 -0.03; Cu(s) -1.18 -1.89 -0.05; Al(s) 1.30 -1.74 -0.06; Al(s) -2.20 0.40 0.09; Cu(s) 3.48 -2.08 -1.32; Al(s) 4.66 -0.05 0.19; Cu(s) 2.40 -3.93 0.06; Al(s) 4.93 -3.76 0.19"}}, "run_times": ["a search for a fragment's poses with the learned potential PET-MAD (117 atoms): 440 s on 16 vCPUs (Intel Xeon).", "a search for a step's saddles with the learned potential PET-MAD (118 atoms): 1,189 s on 16 vCPUs (Intel Xeon).", "rev-vdW-DF2 search for a saddle and its ends in our DFT code, with the learned potential PET-MAD choosing the steps, 2 runs (118 atoms): 1,549 to 4,861 s each on 16 vCPUs (Intel Xeon).", "rev-vdW-DF2 relaxation of a slab in our DFT code (115 atoms): 109 s on 16 vCPUs (Intel Xeon).", "rev-vdW-DF2 single point on a slab in our DFT code, with a search for lower electronic states, 3 runs (115 to 118 atoms): 61 to 696 s each on 16 vCPUs (AMD EPYC, Intel Xeon).", "r²SCAN+rVV10 single point on a slab in our DFT code, with a search for lower electronic states, 2 runs (115 to 118 atoms): 171 to 778 s each on 16 vCPUs (AMD EPYC, Intel Xeon).", "optB88-vdW single point on a slab in our DFT code, with a search for lower electronic states, 2 runs (115 to 118 atoms): 78 to 266 s each on 16 vCPUs (Intel Xeon).", "RPBE single point on a slab in our DFT code, with a search for lower electronic states, 2 runs (115 to 118 atoms): 43 to 50 s each on 16 vCPUs (AMD EPYC).", "searches for saddles and their ends with a learned potential, and not DFT (118 atoms): 31 s on one shared H100.", "rev-vdW-DF2 force constants of an adsorbate by finite differences in our DFT code (118 atoms): 905 s on 16 vCPUs (Intel Xeon)."]}